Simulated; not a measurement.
{"formula": "C7H5BrO2", "space_group": "C2/c", "property": "effective masses", "method": {"name": "r²SCAN+rVV10 without spin–orbit coupling or phonons, as the bare bands' conductivity masses, averaged over each edge's carriers at 300 K", "program": "The DFT code and BoltzTraP2 26.3.1"}, "notes": ["A carrier's mass is the harmonic mean over directions.", "The distance to the next band is the least at one k-point, among the states within 0.1 eV of the edge.", "The remaining notes are on the crystal's structure and ground state.", "In a crystal of molecules, the gap in r²SCAN+rVV10 was typically 35 to 45% narrower than by G₀W₀ in our tests."], "values": {"electron_mass_mₑ": 14, "electron_masses_by_direction_mₑ": {"normal to the bc plane": 8.5, "along b": 14, "along c": 33}, "electron_density_of_states_mass_mₑ": 13, "effective_density_of_conduction_states_at_300_K_per_cm3": 1.2e+21, "conduction_bottom_at": "Γ", "distance_to_the_next_conduction_band_eV": 0.0, "hole_mass_mₑ": 4.0, "hole_masses_by_direction_mₑ": {"along b": 2.1, "at 11° from a": 4.5, "at 11° from the normal to the ab plane": 18}, "hole_density_of_states_mass_mₑ": 3.7, "effective_density_of_valence_states_at_300_K_per_cm3": 1.8e+20, "valence_top_at": "Γ", "distance_to_the_next_valence_band_eV": 0.0}, "structure": {"cell": {"a": 14.667, "b": 3.89, "c": 22.559, "beta": 96.64}, "sites": [["C", "8f", 0.1035, 0.1035, 0.0561], ["C", "8f", 0.1453, 0.289, 0.8918], ["C", "8f", 0.1464, 0.1137, 0.8383], ["C", "8f", 0.1876, 0.1952, 0.0956], ["C", "8f", 0.1886, 0.3678, 0.1503], ["C", "8f", 0.2275, 0.3833, 0.9241], ["C", "8f", 0.2292, 0.0381, 0.817], ["H", "8f", 0.059, 0.1571, 0.4867], ["H", "8f", 0.0807, 0.3533, 0.9079], ["H", "8f", 0.0829, 0.0324, 0.8127], ["H", "8f", 0.2273, 0.4804, 0.4658], ["H", "8f", 0.23, 0.0971, 0.2752], ["O", "8f", 0.0276, 0.2312, 0.06], ["O", "8f", 0.1176, 0.1209, 0.5144], ["Br", "8f", 0.0806, 0.4806, 0.1853]], "relaxed_in": "r²SCAN+rVV10", "starting_structure": "a measured one from the Crystallography Open Database"}, "ground_state": {"method": "r²SCAN+rVV10", "program": "dft", "energy_above_hull_meV_per_atom": 227, "magnetic_order": "none"}, "notes_on_the_results": {"on_the_method": {"known_error": "We have no test on crystals of molecules or on bands as narrow as its electrons' and holes', whose masses depend strongly on the functional, and whose real carriers often hop as small polarons."}}, "run_times": {"this_property": ["r²SCAN+rVV10 single point with band energies, 6 runs (60 atoms, 20 k-points): from 11 s (bands at 1 k-point) to 2.1 min (bands at 320 k-points) on 16 vCPUs (Intel Xeon), summing to 5.8 min.", "BoltzTraP2, band interpolation and Boltzmann transport (60 atoms, 8 bands, 412 irreducible k-points): 5 s on 4 vCPUs (AMD EPYC).", "Together these used 94 vCPU-minutes."]}}